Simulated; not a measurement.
{"formula": "Pd2Pt2Cu5", "space_group": "P-1", "property": "plasma frequency and Fermi velocity", "method": {"name": "r²SCAN", "program": "The DFT code and BoltzTraP2 26.3.1", "known_error": "In our tests on 28 metals, its plasma frequencies missed the measured ones by 13% in the median and were mostly too high, most of all in the magnets Fe and FeSn, at 1.7 and 2.6 times the measured."}, "notes": ["BoltzTraP2 interpolated the bands from 6722 irreducible k-points. The sums over the Fermi surface are at 300 K, without spin–orbit coupling. The plasma frequency is Drude's, unscreened. All electrons are taken to have one mean free path λ, which isn't calculated. Correlations that make electrons heavier are left out."], "values": {"plasma_frequency_eV": 4.78, "rms_fermi_velocity_1e5_m_per_s": 5.36, "resistivity_times_mean_free_path_1e-16_ohm_m2": 12.7, "lowest_plasma_frequency_eV": 3.8, "highest_plasma_frequency_eV": 5.29, "resistivity_times_mean_free_path_along_best_axis_1e-16_ohm_m2": 11.0, "resistivity_times_mean_free_path_along_worst_axis_1e-16_ohm_m2": 17.5}, "structure": {"cell": {"a": 4.583, "b": 4.593, "c": 6.998, "alpha": 70.94, "beta": 88.77, "gamma": 60.22}, "sites": [["Pd", "2i", 0.3318, 0.3313, 0.9999], ["Pt", "2i", 0.22, 0.8995, 0.6633], ["Cu", "1a", 0, 0, 0], ["Cu", "2i", 0.1131, 0.4438, 0.3362], ["Cu", "2i", 0.4462, 0.7701, 0.3358]], "relaxed_in": "r²SCAN", "starting_structure": "a calculated one from the Alexandria database"}, "ground_state": {"method": "r²SCAN", "program": "dft", "energy_above_hull_meV_per_atom": 27, "magnetic_order": "none"}, "notes_on_the_results": {"notes": ["The plasma frequency is 5.29 eV at 19° from [1−10], 5.10 at 12° from [110] and 3.80 at 18° from the normal to the ab plane, with a root mean square of 4.78. On their own k-mesh, these sums have 0.40 states per eV and atom at the Fermi level.", "The resistivity times λ is 11.0 × 10⁻¹⁶ Ω m² at 21° from [1−10], 11.4 at 16° from b and 17.5 at 17° from the normal to the ab plane, with a harmonic mean of 12.7."]}, "run_times": {"this_property": ["r²SCAN single point with band energies, 16 runs (9 atoms, 420 k-points): from 12 s (bands at 841 k-points) to 30 s (bands at 302 k-points) on 16 vCPUs, summing to 5.2 min.", "BoltzTraP2, band interpolation and Boltzmann transport, 3 runs (9 atoms): from 15 s (6 bands, 302 irreducible k-points) to 45 s (7 bands, 2,422 irreducible k-points) on 4 vCPUs (Intel Xeon), summing to 76 s.", "BoltzTraP2, band interpolation and Boltzmann transport (9 atoms, 7 bands, 6,722 irreducible k-points): 2.1 min on 32 vCPUs (AMD EPYC).", "Together these used 2.6 vCPU-hours."]}}